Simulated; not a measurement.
{"formula": "C11H11CdNO5", "space_group": "P-1", "property": "effective masses", "method": {"name": "r²SCAN+rVV10 without spin–orbit coupling or phonons, as the bare bands' conductivity masses, averaged over each edge's carriers at 300 K", "program": "The DFT code and BoltzTraP2 26.3.1"}, "notes": ["A carrier's mass is the harmonic mean over directions.", "The distance to the next band is the least at one k-point, among the states within 0.1 eV of the edge.", "A density-of-states mass gives the effective density of states at 300 K, and can lie under the conductivity mass where a band isn't parabolic.", "Values are capped at 50 mₑ. A heavier mass is only rough, and the interpolation's noise can make it far too light.", "Coordinates of k are in the reciprocal axes of the conventional cell.", "The remaining notes are on the crystal's structure and ground state.", "The gap in r²SCAN+rVV10 is typically 20 to 30% too narrow, by our tests."], "caution": "Some of these results are doubtful; see the notes after them.", "values": {"electron_mass_mₑ": 29, "electron_masses_by_direction_mₑ": {"along c": 12, "at 15° from the normal to the ac plane": "over 50", "at 5° from the normal to the bc plane": "over 50"}, "electron_density_of_states_mass_mₑ": 14, "effective_density_of_conduction_states_at_300_K_per_cm3": 1.3e+21, "conduction_bottom_at": "zone-boundary point k = (0.5, 0, −0.5)", "distance_to_the_next_conduction_band_eV": 0.23, "hole_mass_mₑ": 12, "hole_masses_by_direction_mₑ": {"at 6° from c": 4.8, "at 14° from the normal to the ac plane": 33, "at 4° from the normal to the bc plane": "over 50"}, "hole_density_of_states_mass_mₑ": 10, "effective_density_of_valence_states_at_300_K_per_cm3": 8.5e+20, "valence_top_at": "Γ", "distance_to_the_next_valence_band_eV": 0.07}, "structure": {"cell": {"a": 7.324, "b": 9.652, "c": 9.787, "alpha": 117.9, "beta": 103.78, "gamma": 91.53}, "sites": [["N", "2i", 0.1779, 0.1643, 0.154], ["H", "2i", -0.0084, 0.0247, 0.19], ["H", "2i", 0.0334, 0.7711, 0.7286], ["H", "2i", 0.055, 0.3548, 0.1647], ["H", "2i", 0.1632, 0.169, 0.3671], ["H", "2i", 0.2409, 0.2085, 0.7417], ["H", "2i", 0.2434, 0.9377, 0.0154], ["H", "2i", 0.3437, 0.9902, 0.528], ["H", "2i", 0.3171, 0.7142, 0.6254], ["H", "2i", 0.4077, 0.1037, 0.0603], ["H", "2i", 0.398, 0.0512, 0.2116], ["H", "2i", 0.4384, 0.6909, 0.3988], ["Cd", "2i", 0.2616, 0.5327, 0.0171], ["C", "2i", 0.0579, 0.8762, 0.3802], ["C", "2i", 0.0682, 0.146, 0.2516], ["C", "2i", 0.1221, 0.7488, 0.2501], ["C", "2i", 0.1358, 0.1178, 0.6359], ["C", "2i", 0.1587, 0.2799, 0.1167], ["C", "2i", 0.1932, 0.9945, 0.5165], ["C", "2i", 0.3152, 0.0579, 0.1068], ["C", "2i", 0.3695, 0.5313, 0.7678], ["C", "2i", 0.3967, 0.6205, 0.5695], ["C", "2i", 0.4332, 0.5135, 0.6273], ["C", "2i", 0.4638, 0.6076, 0.4437], ["O", "2i", 0.0326, 0.6074, 0.1752], ["O", "2i", 0.2498, 0.3033, 0.0348], ["O", "2i", 0.2682, 0.7843, 0.2188], ["O", "2i", 0.2658, 0.6313, 0.8258], ["O", "2i", 0.4249, 0.4398, 0.8261]], "relaxed_in": "r²SCAN+rVV10", "starting_structure": "a measured one from the Crystallography Open Database"}, "ground_state": {"method": "r²SCAN+rVV10", "program": "dft", "energy_above_hull_meV_per_atom": 157, "magnetic_order": "none"}, "notes_on_the_results": {"notes": ["Electrons, whose edge lies at the zone-boundary point k = (0.5, 0, −0.5): 11.5 mₑ along c, 83 at 15° from the normal to the ac plane and 220 at 5° from the normal to the bc plane, with a harmonic mean of 29.1. Their density-of-states mass, with all bands and valleys, is 13.9 mₑ. At the edge's own wavevector, the next band lies 0.32 eV higher. Among the states within 0.1 eV of the edge, that vertical distance falls to about 0.23 eV.", "Holes, whose edge lies at Γ: 4.85 mₑ at 6° from c, 33.1 at 14° from the normal to the ac plane and 250 at 4° from the normal to the bc plane, with a harmonic mean of 12.5. Their density-of-states mass, with all bands and valleys, is 10.4 mₑ. At the edge's own wavevector, the next band lies 0.14 eV lower. Among the states within 0.1 eV of the edge, that vertical distance falls to about 0.07 eV.", "HSE06 puts the conduction bottom at zone-boundary point k = (0, 0, 0.5), so the electrons' masses may differ from these.", "HSE06 puts the valence top at zone-boundary point k = (0.5, −0.5, 0), so the holes' masses may differ from these."], "on_the_method": {"known_error": "We have no test on bands as narrow as its electrons' and holes', whose masses depend strongly on the functional, and whose real carriers often hop as small polarons."}}, "run_times": {"this_property": ["r²SCAN+rVV10 single point with band energies, 5 runs (58 atoms, 24 k-points): from 13 s (bands at 1 k-point) to 71 s (bands at 299 k-points) on 16 vCPUs (AMD EPYC), summing to 3.9 min.", "BoltzTraP2, band interpolation and Boltzmann transport (58 atoms, 8 bands, 309 irreducible k-points): 4 s on 4 vCPUs (AMD EPYC).", "Together these used 62 vCPU-minutes."]}}